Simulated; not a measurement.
{"formula": "EuAl2", "space_group": "Fd-3m", "property": "surface energy and work function", "of": {"face": "(1 1 1)", "terminations": ["Al, with Eu at 0.58 Å beneath it as cut", "Eu, with 3 Al at 1.74 Å beneath it as cut"]}, "method": {"name": "r²SCAN on a slab", "program": "dft", "known_error": "In our r²SCAN tests on four faces of Fe and Ni, work functions were 0.25 to 1.0 eV too low, and Fe's mean surface energy matched measurement; other magnets' are untested."}, "notes": ["The slab was started in the crystal's magnetic order, and no other was tried at the face.", "The surface stress is rough: in our test on one face of a metal, it went from 0.8 to 1.9 N/m with the mesh and the thickness.", "The moments are sizes, for each element's outermost atoms, however deep those lie. Each is within a sphere whose radius is about 0.4 of its atom's shortest bond, so a change in that bond at the face changes the value by that alone.", "The cut breaks 32.1 Eu–Al (3.33 Å), 10.7 Al–Al (2.84 Å) and 10.7 Eu–Eu (3.48 Å) bonds per nm², for the two new faces together.", "The slab's two sides differ, so its energy and stress are their means, and any pair of numbers is in the order of the terminations.", "The slab is bare and stoichiometric. A learned potential (PET-OMat) chose its cut and starting positions, from which r²SCAN relaxed it, with its middle held. A reconstruction may have been missed, and no other thickness was tried.", "The remaining notes are on the crystal's structure and ground state.", "r²SCAN puts Eu's filled 4f levels too high, which narrows the gap of a compound of divalent Eu or closes it, and its volume can be 5% too small.", "r²SCAN can choose the wrong magnetic order in a metal."], "caution": "The crystal's structure or ground state is in some doubt; see the notes after the results.", "values": {"mean_surface_energy_J_per_m2": 1.12, "work_function_eV": [3.37, 1.74], "mean_tensile_surface_stress_averaged_over_directions_N_per_m": 1.2, "outer_atoms_move_out_from_slab_middle_A": [{"Al": -0.23}, {"Eu": 0.01}], "moment_within_spheres_of_topmost_atoms_μB": [{"Eu": 6.93}, {"Eu": 7.01}], "their_moment_within_spheres_in_the_crystal_μB": [{"Eu": 6.86}, {"Eu": 6.86}]}, "structure": {"origin_choice": 2, "cell": {"a": 8.042}, "sites": [["Eu", "8a", 0.125, 0.125, 0.125], ["Al", "16d", 0.5, 0.5, 0.5]], "relaxed_in": "r²SCAN", "starting_structure": "a calculated one from the Materials Project", "slab": {"atoms": 36, "thickness_A": 13.9, "surface_cell": {"a": 5.69, "b": 9.85, "gamma": 90.0}}}, "ground_state": {"method": "r²SCAN", "program": "dft", "energy_above_hull_meV_per_atom": 0, "magnetic_order": "antiferromagnetic"}, "notes_on_the_results": {"notes": ["Another cut of this face gives 1.06 J/m².", "The remaining notes are on the crystal's structure and ground state.", "Learned potentials relaxed some other structures of this formula and put them higher, and DFT didn't calculate them, so one may still be lower."]}, "run_times": {"this_property": ["The learned potential PET-OMat, first guess at the structure, which DFT may not use (12 atoms): 9 s on 4 vCPUs (Intel Xeon).", "The learned potential PET-OMat, screening and relaxations of candidate slabs, 3 runs (at most 96 atoms): from 44 s (1 face) to 2.5 min (7 faces) on 16 vCPUs (AMD EPYC), summing to 4.1 min.", "r²SCAN relaxation in a fixed cell, 6 runs (spin-polarised, cell with vacuum): from 51 s (24 atoms, 35 k-points, 4 steps) to 2.2 min (36 atoms, 28 k-points, 4 steps) on 16 vCPUs, summing to 8.2 min.", "r²SCAN single point, 10 runs (spin-polarised): from 22 s (12 atoms, 900 k-points) to 3.2 min (24 atoms, 70 k-points, cell with vacuum) on 16 vCPUs, summing to 15 min.", "Together these used 7.4 vCPU-hours.", "These runs were for 6 cuts of its faces together."]}}